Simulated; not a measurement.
{"formula": "BaPt2S3", "space_group": "P4_12_12", "property": "shifts of the vibrations at Γ with pressure", "method": {"name": "harmonic modes at Γ, from force constants by perturbation theory in r²SCAN, in cells with 2% less and more volume, with the shape and atoms relaxed", "program": "The DFT code, with our own scripts for the modes and their slopes", "known_error": "In our tests on 14 insulators without moments, half of 62 measured slopes, all under 10 cm⁻¹ per GPa, were met within 0.4, and nine in ten within 1.1."}, "notes": ["A Grüneisen parameter is −d ln ν/d ln V, and a slope is that times the frequency over the bulk modulus, both at zero pressure and 0 K.", "Under 50 cm⁻¹ neither a Grüneisen parameter nor a slope counts as a value, since a small error in the forces can change them much.", "In our tests, two codes' Grüneisen parameters differed by up to 0.15 for lines above 170 cm⁻¹, and mostly by up to 0.4 for those from 90 to 150, and none under 90 was compared. For a line near 90 cm⁻¹ that pressure softens fast, they were −5.9 and −4.4.", "Polar modes are taken at their transverse frequencies.", "The values leave out spin–orbit coupling.", "The remaining notes are on the crystal's structure and ground state.", "The gap in r²SCAN is typically 20 to 30% too narrow, by our tests."], "structure": {"cell": {"a": 6.815, "c": 12.387}, "sites": [["Ba", "4a", 0.1768, 0.1768, 0], ["Pt", "8b", 0.0062, 0.25, 0.3749], ["S", "4a", 0.7444, 0.7444, 0], ["S", "8b", 0.165, 0.256, 0.7461]], "relaxed_in": "r²SCAN", "starting_structure": "a measured one from the Crystallography Open Database"}, "values": {"highest_mode_slope_cm-1_per_GPa": 9.1, "highest_mode_gruneisen_parameter": 1.44, "least_gruneisen_parameter_of_modes_from_50_cm-1": -0.9, "modes": [{"frequency_cm-1": 28, "symmetry": "B1", "allowed_in": "Raman", "gruneisen_parameter": null, "slope_cm-1_per_GPa": null, "kinetic_energy_and_motion": "Ba 87%"}, {"frequency_cm-1": 32, "symmetry": "B1", "allowed_in": "Raman", "gruneisen_parameter": null, "slope_cm-1_per_GPa": null, "kinetic_energy_and_motion": "Pt 78%, S 22%"}, {"frequency_cm-1": 36, "symmetry": "A1", "allowed_in": "Raman", "gruneisen_parameter": null, "slope_cm-1_per_GPa": null, "kinetic_energy_and_motion": "Pt 58%, Ba 22%, S 20%"}, {"frequency_cm-1": 43, "symmetry": "E", "allowed_in": "Raman and infrared", "gruneisen_parameter": null, "slope_cm-1_per_GPa": null, "kinetic_energy_and_motion": "Ba 79%"}, {"frequency_cm-1": 46, "symmetry": "A1", "allowed_in": "Raman", "gruneisen_parameter": null, "slope_cm-1_per_GPa": null, "kinetic_energy_and_motion": "Ba 62%, Pt 20%, S 18%"}, {"frequency_cm-1": 49, "symmetry": "A2", "allowed_in": "infrared", "gruneisen_parameter": null, "slope_cm-1_per_GPa": null, "kinetic_energy_and_motion": "Ba 92%"}, {"frequency_cm-1": 53, "symmetry": "E", "allowed_in": "Raman and infrared", "gruneisen_parameter": 1.9, "slope_cm-1_per_GPa": 1.4, "kinetic_energy_and_motion": "Ba 70%, S 20%"}, {"frequency_cm-1": 60, "symmetry": "B2", "allowed_in": "Raman", "gruneisen_parameter": 1.3, "slope_cm-1_per_GPa": 1.1, "kinetic_energy_and_motion": "Ba 79%, Pt 15%"}, {"frequency_cm-1": 71, "symmetry": "B1", "allowed_in": "Raman", "gruneisen_parameter": -0.9, "slope_cm-1_per_GPa": -0.9, "kinetic_energy_and_motion": "Pt 95%"}, {"frequency_cm-1": 73, "symmetry": "E", "allowed_in": "Raman and infrared", "gruneisen_parameter": 1.0, "slope_cm-1_per_GPa": 1.0, "kinetic_energy_and_motion": "Pt 54%, Ba 35%"}, {"frequency_cm-1": 78, "symmetry": "A2", "allowed_in": "infrared", "gruneisen_parameter": 2.0, "slope_cm-1_per_GPa": 2.2, "kinetic_energy_and_motion": "Pt 72%, Ba 17%"}, {"frequency_cm-1": 80, "symmetry": "E", "allowed_in": "Raman and infrared", "gruneisen_parameter": 2.1, "slope_cm-1_per_GPa": 2.4, "kinetic_energy_and_motion": "Pt 49%, Ba 37%"}, {"frequency_cm-1": 83, "symmetry": "B2", "allowed_in": "Raman", "gruneisen_parameter": 2.6, "slope_cm-1_per_GPa": 3.1, "kinetic_energy_and_motion": "Pt 73%, Ba 19%"}, {"frequency_cm-1": 85, "symmetry": "A2", "allowed_in": "infrared", "gruneisen_parameter": 1.7, "slope_cm-1_per_GPa": 2.0, "kinetic_energy_and_motion": "Ba 66%, Pt 31%"}, {"frequency_cm-1": 88, "symmetry": "B1", "allowed_in": "Raman", "gruneisen_parameter": 1.5, "slope_cm-1_per_GPa": 1.8, "kinetic_energy_and_motion": "Ba 75%, S 21%"}, {"frequency_cm-1": 92, "symmetry": "E", "allowed_in": "Raman and infrared", "gruneisen_parameter": 0.1, "slope_cm-1_per_GPa": 0.1, "kinetic_energy_and_motion": "Pt 93%"}, {"frequency_cm-1": 96, "symmetry": "A1", "allowed_in": "Raman", "gruneisen_parameter": 4.0, "slope_cm-1_per_GPa": 5.4, "kinetic_energy_and_motion": "S 76%"}, {"frequency_cm-1": 98, "symmetry": "E", "allowed_in": "Raman and infrared", "gruneisen_parameter": 1.8, "slope_cm-1_per_GPa": 2.5, "kinetic_energy_and_motion": "Pt 68%, S 20%"}, {"frequency_cm-1": 99, "symmetry": "B1", "allowed_in": "Raman", "gruneisen_parameter": 4.1, "slope_cm-1_per_GPa": 5.7, "kinetic_energy_and_motion": "S 65%, Ba 35%"}, {"frequency_cm-1": 107, "symmetry": "E", "allowed_in": "Raman and infrared", "gruneisen_parameter": 3.0, "slope_cm-1_per_GPa": 4.5, "kinetic_energy_and_motion": "S 57%, Ba 38%"}, {"frequency_cm-1": 115, "symmetry": "A1", "allowed_in": "Raman", "gruneisen_parameter": 0.6, "slope_cm-1_per_GPa": 0.9, "kinetic_energy_and_motion": "Pt 88%"}, {"frequency_cm-1": 117, "symmetry": "B2", "allowed_in": "Raman", "gruneisen_parameter": 1.1, "slope_cm-1_per_GPa": 1.8, "kinetic_energy_and_motion": "Pt 87%"}, {"frequency_cm-1": 120, "symmetry": "B1", "allowed_in": "Raman", "gruneisen_parameter": 0.2, "slope_cm-1_per_GPa": 0.3, "kinetic_energy_and_motion": "Pt 88%"}, {"frequency_cm-1": 125, "symmetry": "A1", "allowed_in": "Raman", "gruneisen_parameter": 0.4, "slope_cm-1_per_GPa": 0.7, "kinetic_energy_and_motion": "Pt 90%"}, {"frequency_cm-1": 136, "symmetry": "E", "allowed_in": "Raman and infrared", "gruneisen_parameter": 1.0, "slope_cm-1_per_GPa": 1.9, "kinetic_energy_and_motion": "Pt 89%"}, {"frequency_cm-1": 167, "symmetry": "A2", "allowed_in": "infrared", "gruneisen_parameter": 0.8, "slope_cm-1_per_GPa": 1.8, "kinetic_energy_and_motion": "S 58%, Pt 41%"}, {"frequency_cm-1": 168, "symmetry": "B2", "allowed_in": "Raman", "gruneisen_parameter": 1.0, "slope_cm-1_per_GPa": 2.5, "kinetic_energy_and_motion": "S 76%, Pt 23%"}, {"frequency_cm-1": 169, "symmetry": "E", "allowed_in": "Raman and infrared", "gruneisen_parameter": 1.0, "slope_cm-1_per_GPa": 2.4, "kinetic_energy_and_motion": "S 66%, Pt 33%"}, {"frequency_cm-1": 183, "symmetry": "A2", "allowed_in": "infrared", "gruneisen_parameter": 0.61, "slope_cm-1_per_GPa": 1.6, "kinetic_energy_and_motion": "Pt 61%, S 37%"}, {"frequency_cm-1": 188, "symmetry": "E", "allowed_in": "Raman and infrared", "gruneisen_parameter": 0.87, "slope_cm-1_per_GPa": 2.3, "kinetic_energy_and_motion": "Pt 75%, S 25%"}, {"frequency_cm-1": 190, "symmetry": "B2", "allowed_in": "Raman", "gruneisen_parameter": 1.1, "slope_cm-1_per_GPa": 3.0, "kinetic_energy_and_motion": "Pt 83%, S 16%"}, {"frequency_cm-1": 313, "symmetry": "A2", "allowed_in": "infrared", "gruneisen_parameter": 0.41, "slope_cm-1_per_GPa": 1.9, "kinetic_energy_and_motion": "S 83%, Pt 16%; stretches Pt–S"}, {"frequency_cm-1": 317, "symmetry": "E", "allowed_in": "Raman and infrared", "gruneisen_parameter": 0.51, "slope_cm-1_per_GPa": 2.3, "kinetic_energy_and_motion": "S 97%; stretches Pt–S"}, {"frequency_cm-1": 320, "symmetry": "B2", "allowed_in": "Raman", "gruneisen_parameter": 0.41, "slope_cm-1_per_GPa": 1.9, "kinetic_energy_and_motion": "S 86%; stretches Pt–S"}, {"frequency_cm-1": 322, "symmetry": "E", "allowed_in": "Raman and infrared", "gruneisen_parameter": 0.5, "slope_cm-1_per_GPa": 2.3, "kinetic_energy_and_motion": "S 87%; stretches Pt–S"}, {"frequency_cm-1": 325, "symmetry": "A2", "allowed_in": "infrared", "gruneisen_parameter": 0.34, "slope_cm-1_per_GPa": 1.6, "kinetic_energy_and_motion": "S 99%; stretches Pt–S"}, {"frequency_cm-1": 328, "symmetry": "B2", "allowed_in": "Raman", "gruneisen_parameter": 0.43, "slope_cm-1_per_GPa": 2.0, "kinetic_energy_and_motion": "S 97%; stretches Pt–S"}, {"frequency_cm-1": 328, "symmetry": "A1", "allowed_in": "Raman", "gruneisen_parameter": 0.67, "slope_cm-1_per_GPa": 3.1, "kinetic_energy_and_motion": "S 88%; stretches Pt–S"}, {"frequency_cm-1": 329, "symmetry": "B1", "allowed_in": "Raman", "gruneisen_parameter": 0.55, "slope_cm-1_per_GPa": 2.6, "kinetic_energy_and_motion": "S 83%, Pt 17%; stretches Pt–S"}, {"frequency_cm-1": 331, "symmetry": "E", "allowed_in": "Raman and infrared", "gruneisen_parameter": 0.51, "slope_cm-1_per_GPa": 2.4, "kinetic_energy_and_motion": "S 83%, Pt 17%; stretches Pt–S"}, {"frequency_cm-1": 334, "symmetry": "B1", "allowed_in": "Raman", "gruneisen_parameter": 0.8, "slope_cm-1_per_GPa": 3.8, "kinetic_energy_and_motion": "S 99%; stretches Pt–S"}, {"frequency_cm-1": 341, "symmetry": "E", "allowed_in": "Raman and infrared", "gruneisen_parameter": 0.66, "slope_cm-1_per_GPa": 3.2, "kinetic_energy_and_motion": "S 97%; stretches Pt–S"}, {"frequency_cm-1": 344, "symmetry": "A1", "allowed_in": "Raman", "gruneisen_parameter": 0.64, "slope_cm-1_per_GPa": 3.1, "kinetic_energy_and_motion": "S 94%; stretches Pt–S"}, {"frequency_cm-1": 355, "symmetry": "B1", "allowed_in": "Raman", "gruneisen_parameter": 1.42, "slope_cm-1_per_GPa": 7.2, "kinetic_energy_and_motion": "S 83%, Pt 17%; stretches Pt–S"}, {"frequency_cm-1": 358, "symmetry": "A1", "allowed_in": "Raman", "gruneisen_parameter": 1.38, "slope_cm-1_per_GPa": 7.0, "kinetic_energy_and_motion": "S 85%, Pt 15%; stretches Pt–S"}, {"frequency_cm-1": 371, "symmetry": "E", "allowed_in": "Raman and infrared", "gruneisen_parameter": 1.09, "slope_cm-1_per_GPa": 5.8, "kinetic_energy_and_motion": "S 100%; stretches Pt–S"}, {"frequency_cm-1": 409, "symmetry": "A2", "allowed_in": "infrared", "gruneisen_parameter": 1.22, "slope_cm-1_per_GPa": 7.1, "kinetic_energy_and_motion": "S 96%; stretches Pt–S"}, {"frequency_cm-1": 410, "symmetry": "E", "allowed_in": "Raman and infrared", "gruneisen_parameter": 1.22, "slope_cm-1_per_GPa": 7.2, "kinetic_energy_and_motion": "S 89%; stretches Pt–S"}, {"frequency_cm-1": 412, "symmetry": "B2", "allowed_in": "Raman", "gruneisen_parameter": 1.11, "slope_cm-1_per_GPa": 6.5, "kinetic_energy_and_motion": "S 99%; stretches Pt–S"}, {"frequency_cm-1": 417, "symmetry": "A2", "allowed_in": "infrared", "gruneisen_parameter": 1.34, "slope_cm-1_per_GPa": 8.0, "kinetic_energy_and_motion": "S 94%; stretches Pt–S"}, {"frequency_cm-1": 427, "symmetry": "E", "allowed_in": "Raman and infrared", "gruneisen_parameter": 1.42, "slope_cm-1_per_GPa": 8.7, "kinetic_energy_and_motion": "S 97%; stretches Pt–S"}, {"frequency_cm-1": 445, "symmetry": "B1", "allowed_in": "Raman", "gruneisen_parameter": 1.44, "slope_cm-1_per_GPa": 9.1, "kinetic_energy_and_motion": "S 100%; stretches Pt–S"}], "bulk_modulus_GPa": 70, "percent_change_of_axes_for_1_percent_of_volume": {"a": 0.4, "c": 0.2}}, "ground_state": {"method": "r²SCAN", "program": "dft", "energy_above_hull_meV_per_atom": 0, "magnetic_order": "none"}, "notes_on_the_results": {"notes": ["A separate calculation of its harmonic spectrum, by frozen waves, found no imaginary mode at its own wavevectors."]}, "run_times": {"this_property": ["r²SCAN relaxation in a fixed cell, 5 runs (24 atoms, 64 k-points): from 16 s (3 steps) to 38 s (4 steps) on 16 vCPUs (AMD EPYC), summing to 2.0 min.", "r²SCAN DFPT Γ-point phonons with their ground state, 3 runs (24 atoms, 36 k-points): 85 s to 1.9 min each on 16 vCPUs (AMD EPYC), summing to 4.8 min.", "Together these used 1.8 vCPU-hours."]}}